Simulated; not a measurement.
{"formula": "KBaMnCl5", "space_group": "C2/c", "property": "band gap", "method": {"name": "HSE06, without phonons or spin–orbit coupling", "program": "dft"}, "notes": ["Excitations within a partly filled d shell can absorb light far below this gap.", "The remaining notes are on the crystal's structure and ground state.", "r²SCAN+U+rVV10 can choose the wrong magnetic order, or give one to a crystal that really has none."], "caution": "The crystal's structure or ground state is in some doubt; see the notes after the results.", "structure": {"cell": {"a": 9.026, "b": 12.556, "c": 10.041, "beta": 108.9}, "sites": [["K", "4e", 0, 0.3641, 0.25], ["Ba", "4a", 0, 0, 0], ["Mn", "4e", 0, 0.6827, 0.25], ["Cl", "4e", 0, 0.123, 0.25], ["Cl", "8f", 0.1493, 0.2021, 0.6566], ["Cl", "8f", 0.1513, 0.43, 0.9353]], "relaxed_in": "r²SCAN+U+rVV10 (U = 1.7 eV on Mn)", "starting_structure": "a calculated one from the Alexandria database"}, "values": {"band_gap_eV": 5.56, "gap_type": "direct", "valence_top_at": "Γ", "conduction_bottom_at": "Γ", "least_direct_gap_eV": 5.56, "sizes_of_the_largest_moments_within_atomic_spheres_μB": {"Mn": 4.35}}, "ground_state": {"method": "r²SCAN+U+rVV10", "program": "dft", "energy_above_hull_meV_per_atom": 131, "band_gap_eV": 4.72, "magnetic_order": "ferromagnetic", "kind_of_order_is_decided_in_this_method": false}, "notes_on_the_results": {"notes": ["Both edges belong to the majority spin.", "The remaining notes are on the crystal's structure and ground state.", "The magnetic order is undecided, since the lowest states are too close to rank with confidence.", "The gap depends on the order: in r²SCAN+U+rVV10 and on the same k-points, another state, with opposed spins and no net moment, has a gap that is 0.22 eV wider."], "on_the_method": {"known_error": "We have no test on such salts of divalent manganese, and in our tests on ten ionic halides without moments, to which it gave 4 to 6 eV, HSE06 was 1.1 to 2.6 eV narrower than the measured band gap."}}, "run_times": {"this_property": ["HSE06 single point with band energies (16 atoms, 12 k-points, bands at 4 k-points, spin-polarised): 66 s on 16 vCPUs (Intel Xeon)."]}}